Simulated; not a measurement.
{"material": "amorphous Hf₃₆Al₃₅Zr₂₉ oxynitride with 38% N", "nominal_atomic_percent": {"Al": 13.81, "Hf": 14.21, "N": 23.0, "O": 37.53, "Zr": 11.45}, "how_its_cells_were_made": "The learned potential PET-MAD-S 1.6 cooled 6 melts of about 101 atoms (starting temperature 4200 to 4500 K) at 93 to 99 K/ps, with its pressure corrected to DFT's, to 45% of their starting temperature, and then to 300 K in a few ps. VASP, in r²SCAN+rVV10 without spin, then relaxed each glass's atoms and volume at 0 K. Springs kept the hot anions from pairing. So fast a quench leaves more disorder than a real glass has, and the composition may really crystallise or unmix.", "cells": 6, "density": {"method": "The volume that VASP's r²SCAN+rVV10 gave after the learned potential's quench.", "known_error": "It was 4% from the measured density (root mean square) in 45 oxide glasses and dense films.", "g_per_cm3": 6.59}, "thermal_conductivity": {"method": "Calculated by the harmonic theory of Allen and Feldman, in r²SCAN+rVV10 without spin, by our plane-wave PAW DFT code. That relaxed each cell's atoms again at its volume, to 0.003 eV/Å, and found its force constants by perturbation theory, at 500 eV and Γ. They were interpolated to 4×4×4 wavevectors, with the long-ranged forces of the Born charges. A mode's diffusivity sums its couplings to the others by the heat flux, and we gave that sum's delta function a Gaussian's standard deviation of 1.2 to 1.3 meV, which is four spacings of the lower half of the modes. The modes have Bose–Einstein statistics, and the structure is frozen at every temperature. Anharmonicity, the long free paths of sound waves, any electrons' heat and a film's interfaces are left out.", "known_error": "It usually reads low, and it failed its check on films. For about 55 bulk oxide glasses at room temperature, it gave a median 0.8 of the measured value, and 0.65 to 1.1 for eight in ten. About a quarter of those were measured as diffusivities, which we multiplied by our own heat capacities. For 19 oxide and nitride films the median was 0.8 too, but that range was 0.5 to 1.6, and it predicted the changes between one laboratory's films no better than assuming none. In–Zn and In–Ga–Zn oxides read 0.45 to 0.75, and no oxide of Hf or Zr could be checked. Other temperatures are nearly unchecked, and the cold values can be much lower still, as Si₃N₄'s was at 100 K.", "numerical_tests": "In tests on three to fourteen oxide cells each, other k-points, a higher cutoff or HSE06 moved the value at 300 K by under 2%. Twice the atoms moved Al₂O₃'s by 2%, and SiO₂'s by −1 ± 8%. VASP's force constants, with our own sum, agreed within 3% in two cells.", "at_300_k_w_per_m_k": 0.859, "its_standard_error_over_the_cells": 0.009, "by_cell_at_300_k_w_per_m_k": {"1": 0.865, "2": 0.844, "3": 0.863, "4": 0.891, "5": 0.866, "6": 0.827}, "thermal_diffusivity_at_300_k_mm2_per_s": 0.354, "by_temperature_w_per_m_k": {"100 K": 0.394, "150 K": 0.561, "200 K": 0.691, "250 K": 0.788, "300 K": 0.859, "400 K": 0.951, "500 K": 1.0, "600 K": 1.04}}, "minimum_thermal_conductivity": {"method": "Cahill and Pohl's formula, for comparison, with the speeds of sound from Voigt's averages of VASP's r²SCAN+rVV10 elastic constants. For those a learned potential proposed how the ions follow a strain.", "known_error": "For about 75 oxides and nitrides, the value at 300 K was a median 1.0 times the measured one, and 0.7 to 1.6 for eight in ten. Such cells' Young's moduli average about a fifth under the measured ones, so the speeds are probably a tenth low.", "longitudinal_and_transverse_speeds_km_per_s": [5.7, 3.01], "at_300_k_w_per_m_k": 1.1, "at_high_temperature_w_per_m_k": 1.2}, "thermodynamics": {"method": "Our harmonic sums over the same r²SCAN+rVV10 modes of our DFT code, at constant volume.", "known_error": "They weren't checked against measurements. They leave out anharmonicity, expansion, the glass transition and the configurational entropy.", "heat_capacity_j_per_g_k": {"100 K": 0.139, "150 K": 0.217, "200 K": 0.281, "250 K": 0.331, "300 K": 0.369, "400 K": 0.418, "500 K": 0.447, "600 K": 0.465}, "vibrational_entropy_at_300_k_j_per_k_and_mole_of_atoms": 17.8, "zero_point_energy_mev_per_atom": 75.3}, "vibrations": {"method": "Our sums over the same harmonic r²SCAN+rVV10 modes and Allen–Feldman diffusivities of our DFT code, with the cells pooled. A participation ratio is 1 where all atoms share a mode's energy equally.", "known_error": "They weren't checked against measurements. In four cells of various glasses, VASP's wavenumbers agreed within about 5 cm⁻¹ (root mean square). So small a cell describes the lowest band poorly, and overstates a localised mode's participation ratio.", "columns": ["per cent of the modes", "their mean diffusivity in mm²/s", "per cent of the conductivity at 300 K", "their mean participation ratio at Γ", "per cent of the infrared intensity at Γ, by the Born charges of every cell"], "by_wavenumber_per_cm": {"0 to 50": [1.1, 1.1, 4.9, 0.16, 0.1], "50 to 100": [6.1, 0.537, 12.6, 0.18, 0.7], "100 to 150": [8.6, 0.414, 13.5, 0.23, 1.4], "150 to 200": [7.8, 0.376, 10.8, 0.31, 2.7], "200 to 250": [7.5, 0.338, 9.1, 0.35, 4.0], "250 to 300": [7.2, 0.313, 7.7, 0.38, 7.8], "300 to 350": [6.9, 0.321, 7.1, 0.4, 8.6], "350 to 400": [6.8, 0.32, 6.5, 0.36, 8.0], "400 to 450": [6.8, 0.303, 5.8, 0.35, 9.6], "450 to 500": [6.8, 0.297, 5.3, 0.33, 11.9], "500 to 550": [6.3, 0.287, 4.3, 0.32, 10.8], "550 to 600": [5.6, 0.271, 3.3, 0.29, 11.7], "600 to 650": [4.8, 0.281, 2.6, 0.29, 6.0], "650 to 700": [4.4, 0.29, 2.2, 0.27, 5.3], "700 to 750": [4.2, 0.277, 1.8, 0.25, 3.6], "750 to 800": [3.8, 0.228, 1.2, 0.2, 2.9], "800 to 850": [3.0, 0.199, 0.7, 0.13, 2.7], "850 to 900": [1.7, 0.155, 0.3, 0.08, 1.5], "900 to 950": [0.5, 0.112, 0.1, 0.05, 0.6], "1000 to 1050": [0.1, 0.016, 0.0, 0.02, 0.1]}}, "dielectric_response": {"method": "Perturbation theory in r²SCAN+rVV10 by our DFT code, on a shifted 2×2×2 mesh, with the ions' part from the harmonic modes at Γ. One soft mode can dominate that part in a cell, so these are medians over every cell.", "known_error": "These weren't themselves checked against measurements. In 356 oxide cells both constants were a median 2% above those of a method in VASP, whose static constant erred by about 25% against measured oxides. That one was 1.6 to 1.8 times too high for five of nine films with much La or Zr, and only 0.4 to 0.6 of the four highest measured constants, those of Nb₂O₅, SrTa₂O₆, LaLuO₃ and a bismuth borate.", "electronic_dielectric_constant": 5.08, "static_dielectric_constant": 20.5, "mean_born_charges_e": {"Al": 2.92, "Hf": 4.76, "N": -3.04, "O": -2.5, "Zr": 4.85}}, "run_times": ["r²SCAN+rVV10 relaxation, perturbation theory with a field and Allen–Feldman sums in our DFT code, 6 runs (96 to 104 atoms): 499 to 783 s each on 16 vCPUs (AMD EPYC)."]}